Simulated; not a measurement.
{"material": "amorphous Si₄₂Al₄₀Zr₁₈ oxide", "family": "silicate glasses and oxynitrides", "design": {"base": "Si", "second": "Al", "second_percent": 40, "third": "Zr", "third_percent": 18, "fourth": null, "fourth_percent": 0, "nitrogen": 0}, "nominal_atomic_percent": {"Al": 14.29, "O": 64.29, "Si": 15.0, "Zr": 6.43}, "method": "One cell of this glass, which learned potentials quenched from the melt and DFT then relaxed. One cell's values scatter about the glass's. Springs kept the hot anions from pairing. So fast a quench leaves more disorder than a real glass has, and the composition may really crystallise or unmix. VASP then calculated the cells in r²SCAN+rVV10 at one k-point, without spin. A cell counts as relaxed if no force is over 0.15 eV/Å. A learned potential proposes how the ions follow a strain or a field, and directions in which it slides are pinned. That can leave one cell's modulus a fifth too high. The moduli are Voigt's averages, an upper bound. Neighbours are counted within 1.32 times the cation's usual distance to its three nearest anions, and their means are over the cations. The mean bond length averages each kind of bond's median. The formation energy is from the elements' crystals and molecules, whose runs had their own cutoff and k-meshes, with no correction. The electrons' responses are plain r²SCAN's. The spectrum is of independent electrons on a finer mesh, with the empty bands raised by HSE06's shift. Tauc's line is fitted where α is 30,000 to 200,000 per cm, and no gap is given where it ends well below the cells' lowest transitions. The index is at 633 nm, from ε∞ in a finite field, with that spectrum's dispersion.", "check_against_measurements": {"summary": "Against measurements on dense films and bulk glasses of oxides and oxynitrides, this method's mean error, and its root-mean-square error in a change, were: density 1% low and 5% (45 cases); Young's modulus 18% low and 21% (29 cases); index 1% high and 3% (34 cases); dielectric constant κ 3% low and 37% (76 cases); Tauc gap 13% low and 23% (31 cases, and 1 with no value). Over amorphous materials of all sorts, they were 1% high and 2% for 50 bond lengths, and 1% high and 13% for 53 coordination numbers. No formation energy or thermal conductivity was compared.", "properties": {"density": {"bar": "met", "least_change_taken_as_resolved": "12%"}, "Young's modulus": {"bar": "missed, with an error in a change of 21% (23% among films), against a bar of 11% and 64% for predicting no change", "least_change_taken_as_resolved": "26%"}, "refractive index": {"bar": "missed, with an error in a change of 4.1% among films, against a bar of 3.5% and 19% for predicting no change", "least_change_taken_as_resolved": "7%"}, "dielectric constant κ": {"bar": "missed, with an error in a change of 37% (45% among films), against a bar of 15% and 90% for predicting no change", "least_change_taken_as_resolved": "57%"}, "Tauc gap": {"bar": "missed, with an error in a change of 23%, against a bar of 9% and 39% for predicting no change", "least_change_taken_as_resolved": "26%"}, "mean bond length": {"bar": "missed, with an error in a change of 2.7% among films, against a bar of 2% and 22% for predicting no change", "least_change_taken_as_resolved": "4%"}, "mean coordination number": {"bar": "missed, with an error in a change of 13% (15% among films), against a bar of 10% and 69% for predicting no change", "least_change_taken_as_resolved": "17%"}}}, "atoms_in_the_cell": {"Al": 14, "O": 63, "Si": 15, "Zr": 6}, "density_g_per_cm3": 2.808, "youngs_modulus_gpa": 88.402, "mean_coordination": 4.371, "mean_bond_length_angstrom": 1.798, "formation_energy_ev_per_atom": -3.134, "static_dielectric_constant": 6.003, "refractive_index": 1.604, "tauc_gap_ev": 5.86, "bulk_modulus_gpa": 64.867, "shear_modulus_gpa": 34.726, "electronic_dielectric_constant": 2.53, "hse06_gap_between_levels_at_gamma_ev": 5.38, "failures": [], "structure_from_the_learned_potential": {"cubic_cell_side_angstrom": 11.179, "positions_angstrom": {"Al": [[4.364, 3.671, 9.651], [9.218, 1.829, 7.666], [4.716, 1.188, 5.477], [10.795, 10.528, 7.344], [5.994, 8.758, 2.875], [3.639, 0.985, 8.466], [6.729, 5.148, 0.055], [1.149, 6.492, 4.727], [8.76, 6.214, 9.62], [8.229, 6.563, 6.552], [0.826, 3.356, 4.832], [2.469, 7.723, 0.569], [3.215, 3.56, 7.034], [7.861, 0.664, 5.8]], "O": [[10.322, 3.524, 4.744], [3.442, 0.023, 4.82], [9.745, 8.083, 1.581], [7.984, 2.175, 8.78], [7.684, 9.279, 0.103], [10.934, 8.83, 7.075], [7.286, 6.833, 10.598], [4.628, 1.758, 9.743], [3.772, 7.211, 7.488], [2.932, 8.396, 10.161], [10.732, 2.488, 8.068], [7.778, 3.824, 3.963], [5.586, 5.35, 4.085], [9.139, 0.133, 7.055], [3.937, 10.442, 0.179], [7.603, 9.299, 3.234], [4.866, 10.137, 2.643], [2.68, 7.441, 4.879], [8.582, 4.932, 6.203], [3.891, 10.472, 8.698], [5.466, 8.712, 10.02], [1.542, 1.978, 4.023], [6.727, 0.35, 10.561], [0.192, 6.363, 6.172], [3.878, 4.779, 5.932], [8.221, 0.15, 1.618], [2.632, 8.526, 2.13], [10.209, 8.67, 10.205], [5.027, 5.195, 10.759], [9.332, 11.163, 10.453], [6.512, 6.738, 6.755], [1.46, 10.314, 3.729], [6.176, 0.435, 5.916], [0.184, 10.717, 9.005], [0.148, 7.504, 3.635], [0.305, 10.321, 0.601], [9.974, 9.935, 3.294], [7.89, 4.679, 9.802], [2.896, 0.624, 2.268], [6.539, 2.97, 10.829], [5.12, 8.196, 4.325], [4.465, 2.456, 4.267], [0.832, 6.864, 8.589], [8.333, 0.557, 4.17], [7.907, 6.428, 3.402], [3.312, 3.486, 11.09], [1.708, 4.809, 4.264], [5.753, 3.79, 8.517], [5.838, 7.876, 1.37], [1.552, 3.115, 6.487], [6.811, 4.813, 1.711], [3.715, 5.028, 2.1], [2.101, 1.762, 8.611], [5.172, 1.284, 1.234], [8.41, 2.37, 6.137], [3.184, 4.501, 8.551], [8.866, 7.836, 5.588], [9.971, 6.149, 10.822], [0.765, 7.646, 0.719], [4.047, 1.938, 6.976], [9.351, 6.774, 8.035], [2.736, 6.108, 11.112], [0.675, 0.567, 6.613]], "Si": [[6.526, 8.192, 11.129], [8.007, 10.85, 0.092], [5.735, 1.548, 10.934], [4.081, 9.568, 9.986], [3.666, 4.897, 0.532], [8.531, 10.668, 3.057], [8.805, 3.696, 5.225], [10.685, 10.251, 10.35], [10.931, 7.279, 7.419], [7.025, 5.086, 3.269], [4.212, 0.023, 1.583], [7.09, 3.352, 9.258], [10.406, 7.564, 0.207], [0.932, 1.884, 7.514], [2.255, 0.592, 3.777]], "Zr": [[3.826, 4.219, 3.925], [3.276, 9.092, 3.969], [0.422, 9.188, 2.251], [9.229, 7.845, 3.718], [2.701, 6.52, 8.911], [4.842, 6.669, 5.86]]}}, "structure_relaxed_by_dft": {"cubic_cell_side_angstrom": 11.166, "positions_angstrom": {"Al": [[4.355, 3.672, 9.643], [9.201, 1.808, 7.66], [4.716, 1.195, 5.471], [10.797, 10.506, 7.314], [5.984, 8.74, 2.879], [3.643, 0.98, 8.457], [6.719, 5.121, 0.044], [1.149, 6.493, 4.723], [8.737, 6.219, 9.604], [8.212, 6.567, 6.543], [0.819, 3.361, 4.828], [2.467, 7.702, 0.59], [3.224, 3.559, 7.021], [7.855, 0.651, 5.79]], "O": [[10.3, 3.521, 4.747], [3.437, 0.039, 4.824], [9.724, 8.089, 1.573], [7.97, 2.165, 8.773], [7.664, 9.271, 0.096], [10.937, 8.812, 7.046], [7.275, 6.817, 10.592], [4.623, 1.761, 9.731], [3.763, 7.202, 7.501], [2.924, 8.385, 10.172], [10.728, 2.447, 8.026], [7.757, 3.809, 3.959], [5.578, 5.344, 4.096], [9.139, 0.119, 7.031], [3.952, 10.444, 0.177], [7.596, 9.287, 3.226], [4.874, 10.131, 2.648], [2.683, 7.426, 4.887], [8.557, 4.93, 6.199], [3.887, 10.453, 8.68], [5.457, 8.692, 10.0], [1.526, 1.987, 4.007], [6.723, 0.378, 10.562], [0.192, 6.334, 6.167], [3.871, 4.784, 5.928], [8.239, 0.143, 1.605], [2.63, 8.525, 2.139], [10.206, 8.653, 10.183], [5.018, 5.213, 10.729], [9.318, 11.138, 10.401], [6.504, 6.734, 6.777], [1.455, 10.302, 3.738], [6.17, 0.429, 5.911], [0.201, 10.694, 8.971], [0.147, 7.495, 3.631], [0.305, 10.314, 0.587], [9.974, 9.923, 3.297], [7.869, 4.686, 9.753], [2.887, 0.607, 2.271], [6.514, 3.005, 10.804], [5.112, 8.188, 4.329], [4.458, 2.461, 4.265], [0.818, 6.858, 8.596], [8.327, 0.56, 4.16], [7.896, 6.411, 3.394], [3.349, 3.474, 11.115], [1.7, 4.814, 4.262], [5.73, 3.785, 8.482], [5.816, 7.866, 1.373], [1.568, 3.096, 6.471], [6.783, 4.797, 1.705], [3.745, 5.082, 2.113], [2.099, 1.735, 8.606], [5.167, 1.304, 1.249], [8.392, 2.358, 6.137], [3.165, 4.478, 8.548], [8.85, 7.84, 5.579], [9.943, 6.137, 10.81], [0.763, 7.633, 0.727], [4.052, 1.937, 6.974], [9.339, 6.774, 8.018], [2.721, 6.09, 11.114], [0.712, 0.538, 6.573]], "Si": [[6.512, 8.176, 11.117], [8.003, 10.838, 0.079], [5.723, 1.569, 10.931], [4.074, 9.552, 9.977], [3.677, 4.902, 0.549], [8.531, 10.651, 3.049], [8.779, 3.687, 5.226], [10.681, 10.236, 10.319], [10.916, 7.263, 7.41], [7.001, 5.074, 3.267], [4.216, 0.028, 1.59], [7.076, 3.356, 9.215], [10.393, 7.549, 0.206], [0.951, 1.857, 7.487], [2.241, 0.597, 3.782]], "Zr": [[3.809, 4.226, 3.923], [3.265, 9.089, 3.987], [0.425, 9.191, 2.24], [9.223, 7.827, 3.709], [2.688, 6.504, 8.919], [4.837, 6.673, 5.87]]}}, "run_times": ["melt and quench on the learned potential PET-MAD-S 1.6 (with VASP's single points, to correct its pressure), 6 runs (98 to 101 atoms): 6,083 to 6,692 s each on 4 vCPUs (AMD EPYC).", "r²SCAN+rVV10 relaxation in VASP, 6 runs (98 to 101 atoms): 230 to 1,071 s each on 16 vCPUs (AMD EPYC, Intel Xeon).", "r²SCAN response to a field in VASP, 4 runs (98 to 101 atoms): 1,531 to 2,083 s each on 16 vCPUs (AMD EPYC).", "r²SCAN+rVV10 force constants in VASP, 4 runs (98 to 101 atoms): 550 to 660 s each on 16 vCPUs (AMD EPYC).", "r²SCAN+rVV10 elastic constants in VASP, 6 runs (98 to 101 atoms): 957 to 1,384 s each on 16 vCPUs (AMD EPYC).", "HSE06 levels in VASP, 4 runs (98 to 101 atoms): 111 to 201 s each on 16 vCPUs (AMD EPYC).", "r²SCAN optical spectrum in VASP, 4 runs (98 to 101 atoms): 650 to 847 s each on 16 vCPUs (AMD EPYC).", "r²SCAN response to a field in VASP (again, by damped steps, as the Born charges had missed their sum rule), 2 runs (98 to 101 atoms): 954 to 994 s each on 16 vCPUs (Intel Xeon)."]}